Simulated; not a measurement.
{"molecule": "ScHEt2", "what": "The cross section and rate for the ionisation of diethylhydridoscandium by electrons, with its polarisability, in the gas", "formula": "C4H11Sc", "ligands": {"Et": "ethyl"}, "about": "Each species is calculated as one molecule in vacuum, in its lowest form found. Molecules are chosen to fill series, and some have never been made.", "note": "ScHEt2 has 2 further Sc–C contacts at a bonding distance (2.55 Å) and 2 further Sc–H contacts at a bonding distance (2.23 Å).", "series": ["The ions of MHEt2, in the gas", "The ions of ScEt2X, in the gas", "The ions of ScHX2, in the gas", "The ions of ScH₃₋ₙEtₙ, in the gas"], "method": {"structure": "The lowest form found of the neutral, a singlet, from starts that the learned potential OrbMol-v2 proposed. It was relaxed in ωB97X-D3(BJ), in PySCF.", "cross_section": "The binary-encounter-Bethe (BEB) model of Kim and Rudd (Phys. Rev. A 50, 3954), a formula with no fitted constant, on the binding and kinetic energies of Hartree–Fock orbitals from PySCF 2.15.1. Those are in def2-TZVP. The level with the largest share (67%) of the orbital that ωB97X-D3(BJ)'s ion lacks is moved to ωB97M-V's vertical ionisation energy, as is any that lies above that, and the others keep Hartree–Fock's energies, which are often too deep. The rates depend strongly on those levels, so they're rougher than the peak. It's the total over all the ions that a collision gives, but leaves out excitation followed by autoionisation. Orbitals of like energies are listed together. Atoms beyond Ne have that basis uncontracted, and SBKJC core potentials, after Huo and Kim (Chem. Phys. Lett. 319, 576). Ionisation from those cores is left out.", "on_G₀W₀'s_levels": "The same sum, on ωB97X-D3(BJ)'s orbitals in that basis, with their binding energies from PySCF's G₀W₀ (density-fitted, by analytic continuation), and with no level moved. Each estimates a band of the photoelectron spectrum, without spin–orbit coupling, though beyond about 20 eV a real band often breaks up into satellites. Levels that DFT puts deeper than 40 eV only keep DFT's energies, and are marked so. A level's make-up is Löwdin's, in the free atoms' orbitals.", "dipole_and_polarisability": "ωB97M-V without its VV10 term, in PySCF, with all electrons in x2c-TZVPPall and diffuse functions. The polarisability is the electronic part alone, from the dipole in small static fields."}, "checks_against_measurements": ["On 1 measured peak cross section of a transition metal's compound, BEB on Hartree–Fock's levels is off by 0.30 Å² (2.0%), but that is too few to judge. BEB on G₀W₀'s levels is off by 9.7%.", "The rates, and the cross sections away from the peak, aren't checked.", "On 23 measured first photoelectron bands of transition metals' compounds (mostly closed shells), G₀W₀ is off by a mean of 0.25 eV (2.6%) and at most 0.7 eV, which passes the limit of 5% that was set beforehand. Their deeper levels aren't checked.", "On 16 measured polarisabilities (of hydrides, halides, three metallocenes and OsO4), ωB97M-V is off by a mean of 0.31 Å³ (3.6%), which passes the limit of 6% that was set beforehand, as do its trends. It had no case like this one, so this counts as unchecked."], "vertical_ionisation_energy_eV": {"ωB97M-V": 8.43, "PBE0-D3(BJ)": 8.11, "r²SCAN-D4": 7.96, "B2GP-PLYP-D3(BJ)": 8.29, "CCSD(T)": 8.44}, "Hartree–Fock_orbitals_[binding_eV,kinetic_eV,electrons]": [[9.2, 36.2, 2, "moved to the ionisation energy"], [9.4, 30.2, 2], [10.3, 18.3, 2], [13.3, 27.3, 4], [14.1, 31.0, 4], [15.9, 27.0, 2], [16.4, 24.6, 4], [16.7, 23.5, 2], [22.4, 33.2, 4], [27.7, 34.6, 4], [43.8, 56.8, 6], [71.5, 32.5, 2], [305.2, 435.9, 8]], "BEB_cross_section_Å²": {"10 eV": 0.389, "12 eV": 1.36, "15 eV": 3.04, "20 eV": 6.51, "30 eV": 11.3, "50 eV": 15.0, "70 eV": 15.7, "100 eV": 15.1, "200 eV": 11.8, "500 eV": 6.85, "1000 eV": 4.14}, "its_peak": {"eV": 70, "Å²": 15.7}, "BEB_rate_coefficient_for_Maxwellian_electrons_m³_per_s": {"kT = 2 eV": {"value": 6.6e-16, "with_the_methods'_highest_and_lowest_ionisation_energies": [6.6e-16, 7.8e-16]}, "kT = 3 eV": {"value": 4.4e-15, "with_the_methods'_highest_and_lowest_ionisation_energies": [4.4e-15, 4.9e-15]}, "kT = 5 eV": {"value": 2.5e-14, "with_the_methods'_highest_and_lowest_ionisation_energies": [2.5e-14, 2.6e-14]}, "kT = 10 eV": {"value": 1.2e-13, "with_the_methods'_highest_and_lowest_ionisation_energies": [1.2e-13, 1.2e-13]}}, "on_G₀W₀'s_levels": {"G₀W₀_levels_[binding_eV,kinetic_eV,electrons,make-up]": [[8.5, 39.8, 2, "65% C 2p, 20% Sc 3d"], [8.6, 32.7, 2, "57% C 2p, 24% H 1s"], [9.5, 20.7, 2, "52% H 1s"], [12.6, 28.0, 4, "52% C 2p, 46% H 1s"], [13.2, 31.7, 4, "70% C 2p, 24% H 1s"], [14.9, 27.8, 2, "64% C 2p, 30% H 1s"], [15.4, 25.2, 4, "63% C 2p, 32% H 1s"], [15.7, 24.0, 2, "62% C 2p, 31% H 1s"], [19.9, 34.1, 4, "38% C 2s, 35% H 1s"], [24.2, 35.6, 4, "58% C 2s, 30% H 1s"], [38.0, 56.2, 6, "98% Sc 3p"], [61.1, 32.1, 2, "96% Sc 3s", "DFT's"], [279.3, 435.5, 8, "99% C 1s", "DFT's"]], "BEB_cross_section_Å²": {"10 eV": 0.616, "12 eV": 1.72, "15 eV": 3.74, "20 eV": 7.66, "30 eV": 12.9, "50 eV": 16.8, "70 eV": 17.4, "100 eV": 16.7, "200 eV": 13.0, "500 eV": 7.49, "1000 eV": 4.51}, "its_peak": {"eV": 68, "Å²": 17.4}, "BEB_rate_coefficient_for_Maxwellian_electrons_m³_per_s": {"kT = 2 eV": 8.6e-16, "kT = 3 eV": 5.5e-15, "kT = 5 eV": 3e-14, "kT = 10 eV": 1.4e-13}, "agreement": "Its first level, at 8.46 eV, is within 1% of ωB97M-V's vertical ionisation energy. Its peak is 11% above that on Hartree–Fock's levels, and its rate at kT = 3 eV is 25% above theirs."}, "in_ωB97M-V": {"dipole_moment_D": 2.4, "mean_polarisability_Å³": 13.8}, "atoms_in_ωB97X-D3(BJ)_Å": "Sc 0.000 0.000 0.000; H -1.651 0.828 -0.231; C 0.332 -0.736 2.416; C 0.140 -1.733 1.268; H -0.114 0.284 2.208; H -0.161 -1.000 3.365; H 1.395 -0.543 2.635; H -0.815 -2.278 1.368; H 0.966 -2.457 1.206; C 1.903 1.691 -0.031; C 1.685 0.674 -1.156; H 0.959 1.938 0.543; H 2.615 1.333 0.730; H 2.233 2.693 -0.350; H 2.577 0.055 -1.332; H 1.397 1.174 -2.097", "run_times": ["ωB97X-D3(BJ) relaxations of a neutral species, with its vibrations, and its single points in four functionals and with spin–orbit coupling, and its ions at that structure, its Hartree–Fock orbitals and its dipole in small fields, in PySCF (16 atoms): 432 s on 8 vCPUs (Intel Xeon).", "ωB97X-D3(BJ) single points of a neutral and its cation, with the neutral's Hartree–Fock orbitals and G0W0 levels, in PySCF (16 atoms): 171 s on 4 vCPUs (AMD EPYC)."]}